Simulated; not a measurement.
{"series": "Capture at the levels of Be_Si–Ti_Si in 4H-SiC", "what_changes": "the charge", "about": "These values are gathered from the members' own records, and the series may have further members that aren't given here. A pair of members is compared in the methods that have both. The methods disagree on it if two put it in opposite orders, each by more than any stated margin, and it's otherwise too close to tell if one is within that margin. Signs are counted likewise. A percentage is null where the mean size is within the margin. Agreement between methods doesn't show that they're right.", "quantities": [{"quantity": "the level above the valence band, in eV", "methods_and_checks": ["DFT, in supercells of 120 to 224 sites, with the screened hybrid HSE06, r²SCAN with 1/ε∞ of exact exchange (DD-r²SCAN), the middle-range hybrid HISS and plain r²SCAN. Each has its own band edges and its own curves, along the line between the two charges' minima. A small v is a vacancy. HSE06's levels passed their lab check, missing 55 measured ones, mostly in Si, Ge and GaN, by 0.13 eV on average (10% of the gap), while HISS's and r²SCAN's failed it. HSE06's differences within a host missed by 0.14 eV, nearly their own mean size, its only three in oxides were about 0.4 eV too shallow, and no gate oxide or silicon nitride was checked."], "members": [{"member": "(0/-1)", "note": "It lies on the hexagonal site of Si and the quasi-cubic site of Si. Its own record has further notes.", "HSE06": 0.42, "DD-r²SCAN": 0.55, "HISS": 0.58, "r²SCAN": 0.21}, {"member": "(-1/-2)", "note": "It lies on the hexagonal site of Si and the quasi-cubic site of Si. Its own record has further notes.", "HSE06": 1.04, "DD-r²SCAN": 1.23, "HISS": 1.38, "r²SCAN": 0.75}], "agreement": {"margin": 0.03, "all methods": {"on_each_member's_sign": {"disagree": 0}, "on_each_pair's_order": {"disagree": 0}}, "DD-r²SCAN against HSE06": {"on_each_member's_sign": {"disagree": 0}, "on_each_pair's_order": {"disagree": 0}, "mean_difference": 0.16, "mean_absolute_difference_as_percent_of_the_mean_size": 21.9, "mean_absolute_difference_in_changes_between_members_as_percent_of_their_mean_size": 9.7}, "HISS against HSE06": {"on_each_member's_sign": {"disagree": 0}, "on_each_pair's_order": {"disagree": 0}, "mean_difference": 0.25, "mean_absolute_difference_as_percent_of_the_mean_size": 34.2, "mean_absolute_difference_in_changes_between_members_as_percent_of_their_mean_size": 29.0}, "r²SCAN against HSE06": {"on_each_member's_sign": {"disagree": 0}, "on_each_pair's_order": {"disagree": 0}, "mean_difference": -0.25, "mean_absolute_difference_as_percent_of_the_mean_size": 34.2, "mean_absolute_difference_in_changes_between_members_as_percent_of_their_mean_size": 12.9}}}, {"quantity": "the mean of the two charges' relaxation energies, in eV", "methods_and_checks": ["DFT, in supercells of 120 to 224 sites, with the screened hybrid HSE06, r²SCAN with 1/ε∞ of exact exchange (DD-r²SCAN), the middle-range hybrid HISS and plain r²SCAN. Each has its own band edges and its own curves, along the line between the two charges' minima. A small v is a vacancy. These missed their lab check: 20 in HSE06, mostly in GaN, were too large by 0.17 eV on average (53% of their mean), as an offset and not a factor, though changes within a host were good to 28%."], "members": [{"member": "(0/-1)", "note": "It lies on the hexagonal site of Si and the quasi-cubic site of Si. Its own record has further notes. r²SCAN's rests on an extended curve.", "HSE06": 0.42, "DD-r²SCAN": 0.45, "HISS": 0.6, "r²SCAN": 0.29}, {"member": "(-1/-2)", "note": "It lies on the hexagonal site of Si and the quasi-cubic site of Si. Its own record has further notes.", "HSE06": 0.55, "DD-r²SCAN": 0.61, "HISS": 0.77, "r²SCAN": 0.4}], "agreement": {"margin": 0.03, "all methods": {"on_each_member's_sign": {"disagree": 0}, "on_each_pair's_order": {"disagree": 0}}, "DD-r²SCAN against HSE06": {"on_each_member's_sign": {"disagree": 0}, "on_each_pair's_order": {"disagree": 0}, "mean_difference": 0.045, "mean_absolute_difference_as_percent_of_the_mean_size": 9.3, "mean_absolute_difference_in_changes_between_members_as_percent_of_their_mean_size": 23.1}, "HISS against HSE06": {"on_each_member's_sign": {"disagree": 0}, "on_each_pair's_order": {"disagree": 0}, "mean_difference": 0.2, "mean_absolute_difference_as_percent_of_the_mean_size": 41.2, "mean_absolute_difference_in_changes_between_members_as_percent_of_their_mean_size": 30.8}, "r²SCAN against HSE06": {"on_each_member's_sign": {"disagree": 0}, "on_each_pair's_order": {"disagree": 0}, "mean_difference": -0.14, "mean_absolute_difference_as_percent_of_the_mean_size": 28.9, "mean_absolute_difference_in_changes_between_members_as_percent_of_their_mean_size": 15.4}}}, {"quantity": "the classical barrier to capturing an electron, in eV, where the level is in the gap and the curves give one under 2.5", "methods_and_checks": ["DFT, in supercells of 120 to 224 sites, with the screened hybrid HSE06, r²SCAN with 1/ε∞ of exact exchange (DD-r²SCAN), the middle-range hybrid HISS and plain r²SCAN. Each has its own band edges and its own curves, along the line between the two charges' minima. A small v is a vacancy. These missed their lab check: half of 16 in HSE06 were 0.12 to 2.3 eV where the measured activation energy is under 0.09, so a high one doesn't show that the real capture is slow."], "members": [{"member": "(0/-1)", "note": "It lies on the hexagonal site of Si and the quasi-cubic site of Si. Its own record has further notes. HSE06's, DD-r²SCAN's and HISS's rest on an extended curve."}, {"member": "(-1/-2)", "note": "It lies on the hexagonal site of Si and the quasi-cubic site of Si. Its own record has further notes."}]}, {"quantity": "the classical barrier to capturing a hole, in eV, where the level is in the gap and the curves give one under 2.5", "methods_and_checks": ["DFT, in supercells of 120 to 224 sites, with the screened hybrid HSE06, r²SCAN with 1/ε∞ of exact exchange (DD-r²SCAN), the middle-range hybrid HISS and plain r²SCAN. Each has its own band edges and its own curves, along the line between the two charges' minima. A small v is a vacancy. These missed their lab check: half of 16 in HSE06 were 0.12 to 2.3 eV where the measured activation energy is under 0.09, so a high one doesn't show that the real capture is slow."], "members": [{"member": "(0/-1)", "note": "It lies on the hexagonal site of Si and the quasi-cubic site of Si. Its own record has further notes. HSE06's, DD-r²SCAN's, HISS's and r²SCAN's rest on an extended curve.", "HSE06": 0.01, "DD-r²SCAN": 0.05, "HISS": 0.02, "r²SCAN": 0.0}, {"member": "(-1/-2)", "note": "It lies on the hexagonal site of Si and the quasi-cubic site of Si. Its own record has further notes. HSE06's is not found, as the level stops moving. HISS's rests on an extended curve."}]}]}